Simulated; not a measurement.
{"formula": "CuGa4", "space_group": "Cmcm", "property": "relaxed structure and formation energy", "method": {"name": "r²SCAN", "program": "dft", "known_error": "On alloys and other crystals with few anions or none in our tests, it missed measured formation enthalpies by 0.05 eV per atom and volumes by 1.5% on average. Its competing phases and elements may have used any of our builds. Put on one zero, their energies agreed within 0.13 meV per atom in nine of ten, but about one magnetic run in fifty ended in another state."}, "notes": ["A learned potential took the relaxation's first steps, and DFT finished it. No distortion of lower symmetry was looked for, except any that an order of spins or orbitals brings, so the crystal may be unstable against one.", "The hull is built from a list of measured and predicted phases of these elements, in the same method. Most of those were relaxed by a learned potential and then loosely by DFT, which in a few left the potential's cell as it was.", "In our tests the cohesive energies of 22 transition metals missed by 0.4 eV per atom on average, and a compound carries its elements' errors in proportion.", "The states at the Fermi level are averaged over about 0.1 eV.", "A label such as Ga1 counts that element's sites, in the structure's order.", "The formation energy is relative to fcc Cu and α-Ga."], "values": {"formation_energy_eV_per_atom": 0.005, "energy_above_hull_meV_per_atom": 64, "cohesive_energy_eV_per_atom": 3.05, "band_gap_eV": 0.0, "states_at_fermi_level_per_eV_per_atom": 0.34, "unenhanced_sommerfeld_coefficient_mJ_per_K2_per_mol_of_atoms": 0.8, "density_g_per_cm3": 6.71, "volume_Å3_per_atom": 16.96, "magnetic_order": "none", "dimensions_of_bonding": 3, "is_polar": false, "nearest_neighbours_Å": {"Cu–Ga": 2.52, "Ga–Ga": 2.52}, "neighbours": {"Cu": "8 Ga (2 at 2.52, 2 at 2.55 and 4 at 2.56 Å) and 2 Cu at 2.70 Å", "Ga1": "5 Ga (1 at 2.52, 2 at 2.71 and 2 at 2.95 Å) and 3 Cu (1 at 2.55 and 2 at 2.56 Å)", "Ga2": "1 Cu at 2.52 Å and 6 Ga (5 at 2.58 to 2.71 and 1 at 3.04 Å)"}, "lowest_mixture_of_other_formulas": [{"formula": "CuGa2", "space_group": "Fm-3m", "share_of_atoms": 0.6, "formation_energy_eV_per_atom": -0.099, "structure_is_by_analogy": true}, {"formula": "Ga", "share_of_atoms": 0.4}], "energy_above_that_mixture_meV_per_atom": 64}, "structure": {"cell": {"a": 5.693, "b": 14.89, "c": 4.001}, "sites": [["Cu", "4c", 0, 0.0608, 0.25], ["Ga", "8g", 0.2209, 0.427, 0.25], ["Ga", "8g", 0.2334, 0.6956, 0.25]], "relaxed_in": "r²SCAN", "before_relaxation": {"source": "a calculated one from the Alexandria database", "space_group": "Cmcm", "cell": {"a": 5.825, "b": 14.301, "c": 4.262}, "sites": [["Cu", "4c", 0, 0.0585, 0.25], ["Ga", "8g", 0.2225, 0.4198, 0.25], ["Ga", "8g", 0.2288, 0.6985, 0.25]]}}, "notes_on_the_results": {"notes": ["The CuGa₂ in the mixture lies 21 meV per atom below a measured form, which is in space group P4/mmm (COD 1524302).", "Another structure of this formula, one from Alexandria in space group Cmmm, is level with the crystal, and has nearly the same volume.", "No moments survive from a start with parallel spins."]}, "run_times": {"relaxation_and_ground_state": ["The learned potential PET-MAD, first guess at the structure, which DFT may not use (10 atoms): 13 s on 4 vCPUs (AMD EPYC).", "r²SCAN single point, 4 runs (10 atoms): from 5 s (48 k-points, spin-polarised) to 13 s (560 k-points) on 4 vCPUs (AMD EPYC), summing to 31 s.", "r²SCAN relaxation, 6 runs (10 atoms): from 10 s (240 k-points, 12 steps) to 22 s (224 k-points, 13 steps) on 16 vCPUs, summing to 83 s.", "r²SCAN single point with band energies (10 atoms, 280 k-points, bands at 219 k-points): 9 s on 16 vCPUs (AMD EPYC).", "Together these used 27 vCPU-minutes."]}}